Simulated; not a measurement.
{"formula": "Sr2SiO4", "space_group": "Fddd", "property": "band gap under pressure", "method": {"name": "r²SCAN, from cells of slightly less and more volume with the shape and atoms relaxed, at 0 K", "program": "dft", "known_error": "In our tests of r²SCAN on nine mostly stiff crystals without moments, the gap's dE/d ln V was on average 1.0 eV from the measured one and its dE/dP 7 meV per GPa, though a soft crystal's error per GPa can be many times that."}, "notes": ["The remaining notes are on the crystal's structure and ground state.", "The gap in r²SCAN is typically 20 to 30% too narrow, by our tests."], "caution": "The crystal's structure or ground state is in some doubt; see the notes after the results.", "values": {"gap_slope_with_pressure_meV_per_GPa": 51.4, "gap_slope_with_log_volume_eV": -4.67, "least_direct_gap_slope_with_log_volume_eV": -4.87, "hydrostatic_bulk_modulus_GPa": 90.9}, "structure": {"origin_choice": 2, "cell": {"a": 6.404, "b": 10.188, "c": 12.957}, "sites": [["Sr", "16f", 0.125, 0.4396, 0.125], ["Si", "8a", 0.125, 0.125, 0.125], ["O", "32h", 0.026, 0.2762, 0.4422]], "relaxed_in": "r²SCAN", "starting_structure": "a calculated one from the Open Quantum Materials Database"}, "ground_state": {"method": "r²SCAN", "program": "dft", "energy_above_hull_meV_per_atom": 53, "band_gap_eV": 4.65, "magnetic_order": "none"}, "notes_on_the_results": {"notes": ["With 2% less and more volume (steps of 0.02 in ln V), and the shape and atoms relaxed, the pressure changes by +1.90 and −1.74 GPa, which is a bulk modulus of 90.9 GPa. Each 1% of volume changes a by 0.32%, b by 0.45% and c by 0.23%.", "The r²SCAN gap changes by +93 meV when squeezed and by −93 meV when stretched, so dE/d ln V is −4.67 eV and dE/dP is 51.4 meV per GPa.", "The least direct gap changes by +97 meV when squeezed and by −97 meV when stretched, so its dE/d ln V is −4.87 eV and its dE/dP is 53.6 meV per GPa.", "The remaining notes are on the crystal's structure and ground state.", "The crystal lies 53 meV per atom above another structure of this formula, one from the Materials Project in space group P2_1/c."]}, "run_times": {"this_property": ["r²SCAN relaxation in a fixed cell, 6 runs (14 atoms, 192 k-points): from 7 s (2 steps) to 14 s (4 steps) on 16 vCPUs (AMD EPYC), summing to 62 s.", "r²SCAN single point with band energies, 3 runs (14 atoms): from 12 s (45 k-points, bands at 34 k-points) to 20 s (48 k-points, bands at 53 k-points) on 4 vCPUs (AMD EPYC), summing to 45 s.", "Together these used 20 vCPU-minutes."]}}